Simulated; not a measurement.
{"formula": "RhAuSb4", "space_group": "P2_1/c", "property": "electric field gradients and quadrupole couplings", "method": {"name": "r²SCAN", "program": "dft", "known_error": "These runs use's own PAW data, which differ from the ground state's."}, "notes": ["The gradients are for atoms at rest. Vzz is the tensor's principal value of largest size. A coupling is the size of eQVzz/h, for the isotope's tabulated quadrupole moment Q (Stone, IAEA, INDC(NDS)-0833, 2021). A site's number counts its element's sites in the structure's order.", "Spin–orbit coupling is left out, which can move the gradients at and beside Au and Sb. In our tests it moved some heavy elements' by next to nothing, and Bi's in Bi₂Se₃ by over half."], "caution": "Some of these results are doubtful; see the notes after them.", "values": {"sites": {"Rh": {"Vzz_1e21_V_per_m2": -3.95, "asymmetry": 0.68}, "Au": {"Vzz_1e21_V_per_m2": -3.16, "asymmetry": 0.61, "Vzz_axis": "at 79° to its shortest bond (to Sb)", "isotope": "197Au", "quadrupole_coupling_size_MHz": 41.7, "highest_NQR_line_MHz": 22.1}, "Sb1": {"Vzz_1e21_V_per_m2": -16.1, "asymmetry": 0.81, "isotope": "121Sb", "quadrupole_coupling_size_MHz": 212, "highest_NQR_line_MHz": 57.9}, "Sb2": {"Vzz_1e21_V_per_m2": -14.8, "asymmetry": 0.27, "isotope": "121Sb", "quadrupole_coupling_size_MHz": 195, "highest_NQR_line_MHz": 57.6}}}, "structure": {"cell": {"a": 6.557, "b": 6.548, "c": 6.551, "beta": 90.19}, "sites": [["Rh", "2a", 0, 0, 0], ["Au", "2d", 0.5, 0, 0.5], ["Sb", "4e", 0.1111, 0.131, 0.632], ["Sb", "4e", 0.3633, 0.6188, 0.6167]], "relaxed_in": "r²SCAN", "starting_structure": "a calculated one from the Alexandria database"}, "ground_state": {"method": "r²SCAN", "program": "dft", "energy_above_hull_meV_per_atom": 27, "magnetic_order": "none"}, "notes_on_the_results": {"notes": ["At Au, a coarser mesh of k-points changes the gradient by 7%.", "By Löwdin's projections in the DFT code, Au's d orbitals hold 9.51 electrons, and dxy + dx²−y² − (dxz + dyz)/2 − dz² is −0.04, with z along the axis of Vzz. These counts move charge from anions to cations, so they compare only between sites with like neighbours, and to about 0.03 electron. A positive imbalance makes Vzz more positive, but uneven p orbitals, which aren't counted, often outweigh it.", "The gradient at Au is less sure than the known error says. Those of linear gold(I) were 11 to 38% too small, and those of square-planar gold(III) up to 1.9 mm/s off, most of all where the measured one is near zero.", "At Rh, Sb1 and Sb2, a coarser mesh of k-points may change the gradient by up to a quarter, or by 0.04 × 10²¹ V/m² where it is small.", "Where the asymmetry is near 1, Vzz's sign and axis say little."]}, "run_times": {"this_property": ["r²SCAN single point with electric field gradients (12 atoms, 686 k-points): 30 s on 16 vCPUs (Intel Xeon).", "r²SCAN single point with electric field gradients on a coarser k-mesh as a check (12 atoms, 320 k-points): 92 s on 4 vCPUs (Intel Xeon).", "r²SCAN single point (12 atoms, 320 k-points): 19 s on 16 vCPUs (AMD EPYC).", "Together these used 19 vCPU-minutes."]}}